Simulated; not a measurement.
{"film": "MoSi2", "face": "hexagonal MoSi₂(10-11)", "precursor": "MoI4", "co_reactants": ["SiH3Cl"], "about": "A calculated cycle of thermal atomic layer deposition (ALD), in growth on one face of the film itself, so it says nothing of nucleation on another material. Its values are calculated, and use a measurement only where they say so. The precursor and the process may never have been tried, and volatility wasn't calculated. * marks an adsorbed species, (g) a gas and (s) a solid. Formulas show which atoms are joined, and no multiple bonds.", "caveat": "In rev-vdW-DF2's tests of this slab with Cl, CO and an adatom, a finer k-mesh than the energies' moved an energy of adsorption by up to 0.02 eV (1.5%), a wider cell (where the site was the same) by 0.02 eV (1.3%), and more held layers by 0.03 eV (2.0%), where the percentages are of those energies' mean size. The solid MoSi2 of a cycle's reactions is the usual form, against which this one's static energy is +0.028 eV an atom in rev-vdW-DF2. The film is taken to be this form of the crystal, though it may grow in another, or be amorphous.", "series": ["Thermal ALD on hexagonal MoSi₂(10-11) with SiH3Cl, in which the metal's precursor changes", "Thermal ALD on hexagonal MoSi₂(10-11) from MoI4, in which the co-reactant changes", "Thermal ALD from MoI4 and SiH3Cl, in which the film or its face changes"], "conditions": "MoI4 at 10 Pa for 2 s, then SiH3Cl at 100 Pa for 10 s, each followed by 5 s in vacuum.", "method": {"slab": "The slab was cut from the crystal at rev-vdW-DF2's lattice (a = 4.612, c = 6.600 Å), and is 6.8 Å thick, with its lowest 45% of atoms held and Si outermost. In rev-vdW-DF2 it had the lowest surface energy, by only 0.7%, of 24 endings of 6 low-index faces that aren't polar, each in its smallest cell, at chemical potentials midway between those of the film's equilibria with its two neighbouring solids.", "dft": "Plane-wave PAW DFT in our DFT code. Each adsorbed fragment and each step was calculated alone on a slab about 11 to 14 Å wide. Learned potentials proposed poses and paths, and rev-vdW-DF2 gave the structures and the adsorbates' harmonic vibrations. r²SCAN+rVV10, optB88-vdW and RPBE are single points on those. optB88-vdW is close kin to rev-vdW-DF2, so their agreement shows little. RPBE has no dispersion, and can leave a molecule unbound on those structures, which acts as a false barrier to its landing, so its kinetics means little for bulky precursors.", "network": "The steps were listed by rule: the loss of each ligand, the scissions of small fragments, chosen transfers of H and of ligands, and the ways to volatile products. A step outside that list may be faster. A metal complex or silane that any of our cycles doses is taken only in the pose in which it lands, even where a step makes it on the face. Some have a form that is lower by 0.2 to about 2 eV, so such a step can be far too slow.", "rates": "Harmonic transition-state theory, on the adsorbates' own modes less a saddle's lowest, with those under 50 cm⁻¹ raised to that, and ideal gases with their full entropy. There's no tunnelling, and equivalent paths count once. Diffusion and a molecule's landing in its adsorbed state are assumed to have no barrier. An atom joins or leaves a solid, with no barrier, as a bare adatom. On a flat face a lone one usually lies well above the solid, so the last ligand may leave more easily at a real step or island. A metal atom can also do so with one of the face's O, as at a kink, and in a further run with one halogen. Either can give etching, which may or may not be real. Where DFT's layers of a compound film's own elements, or of Al or Zn, gather into islands, atoms also pass straight between those and the solids, which can speed etching as well as growth, though a step's values are a lone adatom's. Other atoms first have to leave theirs.", "simulation": "Our own mean-field rate equations, with 15 sites a nm² and nothing fitted to measurements, ran from the clean face for up to 100 cycles. Residues can go on building up for thousands, so even a growth that isn't marked as still changing may later fall, or stop. By-products never return, one with a metal, Si or B but no C or H leaves no faster than its vapour pressure in that functional allows (where it isn't also a reactant, and the calculated solids and 100 Pa of O2 can make it up; RPBE's is often many powers of ten above the others', and can give false etching), and the face keeps its structure. In a cycle, residues stay on top and block the face, and a solid that their chemical potentials favour is only noted. The precursor was also run by itself, on the steps that all its cycles on this face share, and once more with its metal's carbides, nitrides, oxides and phosphides free to grow and one atomic layer of the film within reach. Any carbon of its own can also become graphite, with no barrier, in a third such run, and in no other. In those three its own O, and its N except on a nitride, are crowded as its other fragments are. No other solid has a surface of its own, so the model can miss the growth of an oxide that ends a real window. The cycles ended sooner only where they repeated exactly, or were very slow to integrate. Any others are marked as still changing if their deposit varied by over 5% plus 0.005 atoms a nm² in the last 30, unless they swing. A swing's mean can depend on the time steps. The metal and each calculated compound of the film's two elements can grow, with no barrier to nucleation or to mixing, though a bare metal atom reaches a compound only through its pure solid, and one atomic layer of the earlier film can react in each cycle, or in the whole of a reactant's run by itself. Many windows rest on that depth. Si or B that nothing takes up stays adsorbed, so its dose limits itself by assumption. Bare foreign adatoms that are under 1e-20 a site name no solid, unless the face also holds islands of them, or bare carbon chains.", "crowding": "A fragment's binding weakens as in DFT's layers of it, or of one with the same two or more atoms other than H, and steeply beyond the densest, which a small cell can make too sharp for a large ligand. Any other, and NH3, is raised by the layer's spreading pressure times its van der Waals footprint, and if it's volatile by at most its binding. Any attraction in DFT's layers is left out, unless single atoms gather into islands. A gas with a calculated vapour pressure counts as volatile above 1e-4 Pa, a sharp switch that can itself start or stop the growth. Only this cycle's own layers lend their curves, so another cycle on this face may crowd the same fragment differently. A molecule that may lie on top of the layer takes almost no room, so one that evaporates slowly can pile up past a layer. A metal complex's saddle is raised as its reactants are, and any other by the mean of its two sides. There are no hydrogen bonds between unlike species, so NH3 and H2O are hindered too much. In 5678 of our rev-vdW-DF2 calculations of a fragment or a saddle in a layer of another, made after this rule was chosen, the mean rise was 0.52 eV, and 0.80 eV by this rule, whose mean error was 0.50 eV (77% of the rises' mean size). 40% of those layers were of O, CO, Cl or F, and 75% on pure metals. A full layer can jam, since a step's products need their whole size in it, which can give a false lack of growth. Growth can be very sensitive to those sizes: making one residue 7% smaller cut one cycle's a hundredfold, and giving fragments that differ only in H their own sizes, in place of one, moved some onsets by over 200 K, in several functionals alike. The model also assumes that H crowds only H, that bare metal atoms crowd only each other, that a co-reactant's own O, N, halogen, Si, B, Al or Zn species crowd only each other (but for O beside a halide or oxide precursor), and that all the rest crowd each other. In DFT's layers those groups do crowd each other. The assumption stands in for a real layer's defects and for reactions on top of it, so the groups' amounts can add up to more than a real face holds. One further run has a single group."}, "checks_against_measurements": ["This model missed our pass mark against published processes (70% of each outcome right, and temperatures within 50 K, better than guessing their median and 75% in order). So did an earlier version, whose cases guided its changes. It ran at its own doses, on flat faces, and is fitted to no case, but wasn't built blind to any. Growth counted, self-limited or not, at any temperature that the paper tried, unless one foreign solid stayed favoured. The figures are rev-vdW-DF2's. Its new cases are too few for a pass. Of 6 processes that grew the metal, it grew it in 3, but all of those are just old cases with one more dose. In 6 that grew an oxide or a nitride, it grew no metal, but nothing else either. For 7 precursors, its temperatures of decomposition were a mean 219 K from the published ones (42% of the absolute temperature; +162 K with its sign), or 120 K (23%; +40 K) if their carbon can become graphite, against 85 K for guessing their median. Many of the published ones are only upper bounds, and one is disputed. On the old cases, which are no test of the changes, it grew the metal in 19 of the 24 that did (RPBE in 4, and rev-vdW-DF2 in 2 if every adsorbate crowds every other), and wrongly in 3 of the 11 that didn't. It was off by 78 K (16%; +58 K) in 18 lowest reported temperatures of growth, against 47 K for guessing, and by 267 K (50%; +255 K) in 8 of decomposition, or 126 K (24%; +37 K) with graphite, against 86 K. Temperatures outside 50 to 650 °C count as those ends, and without graphite 9 of the 15 precursors didn't decompose below 650 °C. Most of the processes that grew the metal burn the ligands of Ru, Rh or Ir, and none confirms the model's growth from a chloride, or of a silicide or an aluminide.", "The model also missed our pass mark on published processes for Co, Cu, Ni, Pt, W and four nitrides, with no silicide or aluminide among them. They were listed beforehand, but the model was then changed after runs on closely related cycles, and a few weren't calculated. In rev-vdW-DF2 it grew the metal in 13 of 15 that did (7 if every adsorbate crowds every other, and 4 in RPBE), though two of those were only a Cu precursor's own decomposition. The count stayed at 13 until more of nitrogen's steps were added, which made it 14, but that came after these results had been seen, so the gain is no test. It grew the metal in just 2 of 12 more that had been set aside as poorer tests. It grew a conducting nitride in 2 of 10 that did, and only from 450 °C. Of 28 that gave an oxide, another nitride or nothing, it wrongly grew the conductor in 11 (4 with that crowding), and nothing in 14. With O₂ or O₃ as the only co-reactant, all 12 processes of Co, Cu, Ni and W really gave oxides, but it gave the metal in 7. It was off by a mean 122 K (23% of the absolute temperature; +89 K with its sign) in 11 lowest reported temperatures of growth, most of all on the nitrides, against 79 K for guessing their median. In 11 temperatures of decomposition, many only bounds and none on Cu or Ni, it was off by 264 K (51%; +264 K), or 135 K (26%; +84 K) with graphite, against 66 K. Those figures count as 650 °C the 2 that didn't grow below that, and the 7 that didn't decompose (1 with graphite).", "Against the tabulated enthalpies of 26 whole reactions of 12 precursors (halides, carbonyls and RuO₄), for each molecule of precursor, the mean absolute error was 1.57 eV (47% of the mean size) in rev-vdW-DF2, 1.59 (47%) in r²SCAN+rVV10, 1.94 (57%) in optB88-vdW and 1.76 (52%) in RPBE. Every one was too far uphill in every method, so the methods' spread doesn't show this error. VASP repeated three of them in all but RPBE, and was a further 0.05 to 0.36 eV uphill (2% to 13% of the error). In rev-vdW-DF2, 93 differences between them of over 0.3 eV (5.1 on average) were 15% off, and 95% had the right sign. So rev-vdW-DF2 missed our pass mark (0.5 eV and 15%). For 3 that burn two precursors' ligands, the mean absolute error was 5.53 eV (8.9% of the mean size) in rev-vdW-DF2, 4.46 (7.1%) in r²SCAN+rVV10, 5.67 (9.1%) in optB88-vdW and 4.88 (7.8%) in RPBE. So rev-vdW-DF2 missed our pass mark (the same).", "Against 15 barriers of small molecules on Ru, Rh, Ir and NiAl, derived from measurements (three are those of functionals that match molecular beams, one of them RPBE), the mean absolute error was 0.41 eV (46% of the mean size) in rev-vdW-DF2, 0.50 (55%) in r²SCAN+rVV10, 0.35 (39%) in optB88-vdW and 0.16 (18%) in RPBE. On average rev-vdW-DF2 put the 7 from the gas 0.56 eV (77%) too low, the 5 splittings on the surface 0.29 eV (31%) too low and the 3 recombinations 0.28 eV (22%) too high. In rev-vdW-DF2, 29 differences between them of over 0.2 eV (0.87 on average) were 58% off, and 86% had the right sign. So rev-vdW-DF2 missed our pass mark (0.2 eV and 25%, with differences under 50% off and 85% right in sign). RPBE met it. Trends between faces are barely tested. No measured case had a halogen, a precursor or a large ligand, or was on Mo or a silicide.", "Against 9 binding energies of H, O and small molecules on Ru, Rh and Ir, derived from measurements, the mean absolute error was 0.33 eV (29% of the mean size) in rev-vdW-DF2, 0.49 (43%) in r²SCAN+rVV10, 0.33 (29%) in optB88-vdW and 0.29 (25%) in RPBE. In rev-vdW-DF2, all of them were too strong. RPBE's error is mostly that of NH₃ and two alkanes, which it binds too weakly or not at all. In rev-vdW-DF2, 7 differences between them of over 0.2 eV (0.61 on average) were 25% off, and 100% had the right sign. So rev-vdW-DF2 missed our pass mark (0.2 eV and 25%, with differences under 50% off and 85% right in sign). Trends between faces are barely tested. No measured case had a halogen, a precursor or a large ligand, or was on Mo or a compound."], "this_network": {"fragments": 48, "steps": {"with a saddle": 53, "with no saddle on their lowest proposed path": 10, "with an estimated top": 3, "dropped, since a fragment of theirs falls apart by itself": 2}, "layers": 8}, "how_steps_are_given": "Each functional's list is the reaction energy and the barrier (electronic, in eV), and log10 of the rate constant per second at 200, 300 and 400 °C. All are for the bare face, and count from reactants that lie apart, so crowding changes them. A rate is the constant times each reactant's coverage, and a landing's is for one site at its dose's pressure. The bonds and the prefactor are rev-vdW-DF2's, and the prefactor goes with the electronic barrier at 300 °C. The lists of fastest steps rank only scissions, chosen transfers and desorption, and not additions or most other reverse steps, which may be faster.", "cycle": {"simulation": "rev-vdW-DF2's at 150 °C", "outcome": "unlimited growth, off the film's composition, with solid MoI2 favoured", "its last cycle's balance for each Mo atom, to two figures, without traces but with side reactions, which an endless supply of gas can make huge": "MoI4(g) → 0.012 Mo3Si(s) + 0.96 Mo(s) + 2 I2(g) + 0.061 HI(g)", "route": "One closed route along that cycle's net flows, for one unit of Mo. Others run beside it, so its net reaction needn't be the balance. On balance this route takes up no SiH3Cl.", "net": {"reaction": "MoI4(g) → Mo(s) + 2 I2(g)", "electronic energy, and free energy at 200, 300 and 400 °C with each gas at 1 bar, in eV": {"rev-vdW-DF2": [0.98, 0.48, 0.39, 0.29], "r²SCAN+rVV10": [1.55, 1.05, 0.96, 0.86], "optB88-vdW": [1.18, 0.69, 0.59, 0.5], "RPBE": [1.28, 0.78, 0.69, 0.6]}, "agreement": "The functionals agree on the sign at 300 °C, where they differ by up to 0.57 eV, or 87% of its mean size.", "by_other_methods": {"about": "Enthalpy at 298 K, partly from measurement. The gases and the solid's free atoms are in each method, in Gaussians, with rev-vdW-DF2's vibrations. The atoms condense by their elements' measured enthalpies of sublimation (CRC Handbook, 2000), and a compound forms from its elements in rev-vdW-DF2. It has no spin–orbit coupling, whose lowering of a heavy atom would put deposition further downhill. No rate or simulation uses it. Against the tabulated enthalpies of 12 reductions of gaseous halides and oxides by H₂, the mean absolute error was 0.46 eV (20% of the mean size) in ωB97M-V, 0.55 (23%) in ωB97M(2) and 0.35 (15%) in CCSD(T). So ωB97M-V missed our pass mark (0.5 eV and 15%). On the 26 reactions by which the slabs' methods were checked, the mean absolute error was 0.72 eV (21% of the mean size) in ωB97M-V, 0.85 (25%) in ωB97M(2) and 0.32 (9.4%) in CCSD(T). On the 3 that burn ligands, the mean absolute error was 1.68 eV (2.7% of the mean size) in ωB97M-V, 1.68 (2.7%) in ωB97M(2) and 0.32 (2.1%) in CCSD(T) (on the 1 that gave a value). No scored case had Rh or Ir.", "enthalpy_at_25_°C_eV": {"CCSD(T)": 0.47, "ωB97M-V": 0.02, "ωB97M(2)": 0.75}}}, "doses": [{"dose": "MoI4", "sum": "MoI4(g) → Mo(s) + 2 I2(g)", "steps": [{"step": "MoI4(g) → MoI4*", "rev-vdW-DF2": [-3.66, 0.0, 3.5, 3.5, 3.4], "r²SCAN+rVV10": [-3.66, 0.0, 3.5, 3.5, 3.4], "optB88-vdW": [-3.42, 0.0, 3.5, 3.5, 3.4], "RPBE": [-1.53, 0.0, 3.5, 3.5, 3.4]}, {"step": "MoI4* → MoI3* + I*", "rev-vdW-DF2": [-0.54, 0.04, 12.5, 12.5, 12.6], "r²SCAN+rVV10": [-0.67, 0.08, 12.0, 12.1, 12.3], "optB88-vdW": [-0.64, 0.01, 12.8, 12.8, 12.8], "RPBE": [-0.59, 0.0, 13.0, 13.0, 13.0], "bonds_at_the_saddle": "Mo–I 3.30 Å", "log10_prefactor": 12.9}, {"step": "MoI3* → MoI2* + I*", "note": "Its lowest proposed path had no saddle. Any further barrier is the height of a pose on that path over the lowest one.", "rev-vdW-DF2": [-0.41, 0.0, 12.7, 12.7, 12.6], "r²SCAN+rVV10": [-0.45, 0.13, 11.0, 11.3, 11.4], "optB88-vdW": [-0.37, 0.0, 12.5, 12.5, 12.5], "RPBE": [-0.53, 0.0, 12.4, 12.4, 12.4], "log10_prefactor": 12.7}, {"step": "MoI2* → MoI* + I*", "rev-vdW-DF2": [-0.25, 0.24, 9.6, 10.1, 10.4], "r²SCAN+rVV10": [-0.31, 0.27, 9.3, 9.8, 10.2], "optB88-vdW": [-0.27, 0.25, 9.6, 10.0, 10.4], "RPBE": [-0.2, 0.33, 8.7, 9.3, 9.7], "bonds_at_the_saddle": "Mo–I 3.02 Å", "log10_prefactor": 12.2}, {"step": "MoI* → Mo* + I*", "rev-vdW-DF2": [0.63, 1.04, 1.3, 3.3, 4.6], "r²SCAN+rVV10": [0.83, 1.1, 0.7, 2.7, 4.2], "optB88-vdW": [0.62, 1.06, 1.1, 3.1, 4.5], "RPBE": [0.91, 1.16, 0.1, 2.3, 3.8], "bonds_at_the_saddle": "Mo–I 2.76 Å", "log10_prefactor": 12.4}, {"step": "2 I* → I2*, with no saddle by assumption", "times": "2", "note": "Many starts of I2* fell apart as they relaxed on the learned potential PET-MAD, so the simulation lets it split and rejoin with no saddle, beside any path that has one. DFT didn't test that.", "reaction_energy_eV": {"rev-vdW-DF2": 2.15, "r²SCAN+rVV10": 2.54, "optB88-vdW": 2.13, "RPBE": 1.73}}, {"step": "I2* → I2(g)", "times": "2", "rev-vdW-DF2": [0.98, 0.98, 5.7, 7.3, 8.5], "r²SCAN+rVV10": [0.96, 0.96, 6.0, 7.6, 8.7], "optB88-vdW": [1.0, 1.0, 5.5, 7.2, 8.4], "RPBE": [0.34, 0.34, 12.5, 13.0, 13.1], "log10_prefactor": 16.0}, {"step": "Mo* → Mo(s)", "reaction_energy_eV": {"rev-vdW-DF2": -1.06, "r²SCAN+rVV10": -1.18, "optB88-vdW": -0.98, "RPBE": -0.94}}]}]}, "competing_reactions": {"fastest_steps_of_each_reactant_and_ligand": {"MoI4*": [{"step": "MoI4* → MoI3* + I*", "values": "as above"}, {"step": "MoI4* + Si* → MoI3* + SiI*", "rev-vdW-DF2": [-0.2, 0.73, 5.0, 6.4, 7.3], "r²SCAN+rVV10": [-0.21, 0.95, 2.7, 4.4, 5.7], "optB88-vdW": [-0.32, 0.7, 5.3, 6.6, 7.5], "RPBE": [-0.46, 0.85, 3.8, 5.4, 6.4], "bonds_at_the_saddle": "Mo–I 3.62 Å, I–Si 3.12 Å", "log10_prefactor": 12.8}, {"step": "MoI4* + H* → MoI3* + HI*", "note": "Its top isn't a converged saddle, but is held where a learned potential's was. In DFT further bonds parted beyond its top.", "rev-vdW-DF2": [1.15, 1.17, 1.7, 3.9, 5.4], "r²SCAN+rVV10": [1.27, 1.31, 0.2, 2.6, 4.3], "optB88-vdW": [1.02, 1.07, 2.7, 4.7, 6.1], "RPBE": [0.81, 0.81, 5.8, 7.2, 8.3], "log10_prefactor": 14.1}, {"step": "MoI4* → MoI4(g)", "rev-vdW-DF2": [3.66, 3.66, -19.0, -12.4, -7.8], "r²SCAN+rVV10": [3.66, 3.66, -19.0, -12.4, -7.8], "optB88-vdW": [3.42, 3.42, -16.5, -10.3, -6.0], "RPBE": [1.53, 1.53, 3.7, 6.3, 8.2], "log10_prefactor": 19.8}], "SiH3Cl*": [{"step": "SiH3Cl* → SiH3Cl(g)", "rev-vdW-DF2": [0.35, 0.35, 11.8, 12.2, 12.5], "r²SCAN+rVV10": [0.34, 0.34, 11.8, 12.3, 12.5], "optB88-vdW": [0.41, 0.41, 11.1, 11.6, 12.0], "RPBE": [-0.15, 0.0, 13.0, 13.1, 13.1], "log10_prefactor": 15.2}, {"step": "SiH3Cl* → SiH2Cl* + H*", "note": "In DFT further bonds parted beyond its top.", "rev-vdW-DF2": [-0.93, 0.25, 9.6, 10.0, 10.3], "r²SCAN+rVV10": [-1.04, 0.25, 9.6, 10.0, 10.3], "optB88-vdW": [-0.67, 0.28, 9.3, 9.8, 10.1], "RPBE": [-0.57, 0.36, 8.4, 9.0, 9.5], "bonds_at_the_saddle": "Si–H 1.51 Å", "log10_prefactor": 12.2}, {"step": "SiH3Cl* → SiH3* + Cl*", "note": "In DFT further bonds parted beyond its top.", "rev-vdW-DF2": [-1.02, 0.22, 9.6, 10.0, 10.2], "r²SCAN+rVV10": [-1.25, 0.22, 9.6, 9.9, 10.2], "optB88-vdW": [-0.88, 0.25, 9.3, 9.7, 10.0], "RPBE": [-0.57, 0.35, 8.2, 8.8, 9.3], "bonds_at_the_saddle": "Si–Cl 2.08 Å", "log10_prefactor": 11.9}]}, "the_precursor_alone": {"about": "One dose and purge of the precursor on the clean face at 400 °C, in rev-vdW-DF2's simulation.", "gases_given_off_less_taken_up_per_nm2": {"I2(g)": 35000, "MoI4(g)": -17000, "I(g)": 18, "SiI4(g)": 10, "SiI2(g)": 0.008}, "left_on_each_nm2": {"I*": 3.7}, "one_of_its_routes": "MoI4(g) → Mo(s) + 2 I2(g)", "steps": [{"step": "MoI4(g) → MoI4*", "values": "as above"}, {"step": "MoI4* → MoI3* + I*", "values": "as above"}, {"step": "MoI3* → MoI2* + I*", "values": "as above"}, {"step": "MoI2* → MoI* + I*", "values": "as above"}, {"step": "MoI* → Mo* + I*", "values": "as above"}, {"step": "2 I* → I2*, with no saddle by assumption", "times": "2", "values": "as above"}, {"step": "I2* → I2(g)", "times": "2", "values": "as above"}, {"step": "Mo* → Mo(s)", "values": "as above"}]}, "by_thermodynamics": {"about": "Each reactant's most favourable overall reaction by itself or with the film, whatever its rate, among the calculated solids and this network's gases, by rev-vdW-DF2's free energy at 300 °C.", "MoI4": {"reaction": "8/7 MoSi2(s) + MoI4(g) → 3/7 Mo5Si3(s) + SiI4(g)", "electronic energy, and free energy at 200, 300 and 400 °C with each gas at 1 bar, in eV": {"rev-vdW-DF2": [-1.22, -1.12, -1.11, -1.08], "r²SCAN+rVV10": [-0.94, -0.85, -0.83, -0.81], "optB88-vdW": [-1.18, -1.09, -1.07, -1.05], "RPBE": [-0.91, -0.82, -0.8, -0.78]}, "agreement": "The functionals agree on the sign at 300 °C, where they differ by up to 0.31 eV, or 33% of its mean size."}, "SiH3Cl": {"reaction": "SiH3Cl(g) → 3/4 Si(s) + 1/4 SiCl4(g) + 3/2 H2(g)", "electronic energy, and free energy at 200, 300 and 400 °C with each gas at 1 bar, in eV": {"rev-vdW-DF2": [-0.21, -0.53, -0.59, -0.65], "r²SCAN+rVV10": [-0.18, -0.5, -0.56, -0.62], "optB88-vdW": [-0.17, -0.5, -0.56, -0.62], "RPBE": [-0.01, -0.33, -0.39, -0.45]}, "agreement": "The functionals agree on the sign at 300 °C, where they differ by up to 0.20 eV, or 38% of its mean size."}}, "decomposition_in_the_gas": {"method": "Single points in Gaussian bases in our DFT code, on PBE0-D3(BJ) structures, for the single steps that a search with the learned potential OrbMol-v2 found likeliest. Saddles have transition-state theory's rates, and bonds that break without one a ceiling, from rejoining at every collision. The rates are for 10 Pa of the vapour in 100 Pa of N2, and are forward ones alone, so less is lost where the products rejoin. Surfaces, chains and routes of several steps aren't counted, and can be far faster. Against 5 measured rates of silanes' and aluminium alkyls' eliminations at high pressure, the rates were off by a mean factor of 18.1 in ωB97M-V, 19.8 in PBE0-D3(BJ) and 86.0 in r²SCAN-D4. As free-energy barriers, in ωB97M-V, 8 differences between them of over 0.2 eV (0.68 on average) were 29% off, and 100% had the right sign. So ωB97M-V missed our pass mark (tenfold, with differences under 50% off and 85% right in sign). No transition metal's rate was checked, nor the slowing at low pressure. These rates aren't in the simulation.", "MoI4": {"fastest_at_400_°C": "MoI4 → MoI3 + I", "doubts": ["Some of these results are doubtful; see the notes after them."], "log10 of a ceiling on the calculated channels' forward rate per second at 200, 300 and 400 °C": {"ωB97M-V": [-5.8, -2.7, -0.6], "PBE0-D3(BJ)": [-8.7, -5.0, -2.5], "r²SCAN-D4": [-10.2, -6.2, -3.5], "ωB97M(2)": [-9.8, -5.8, -3.2], "CCSD(T)": [-8.4, -4.8, -2.3]}, "notes_on_the_results": {"doubts": ["ωB97M-V's energy of MoI4 → MoI3 + I is 27 kJ/mol below CCSD(T)'s 251 (both electronic), so the main value is unsure."]}}, "SiH3Cl": {"fastest_at_400_°C": "SiH3Cl → SiHCl + H2", "log10 of the calculated channels' forward rate per second at 200, 300 and 400 °C": {"ωB97M-V": [-16.1, -11.2, -7.7], "PBE0-D3(BJ)": [-14.9, -10.2, -6.9], "r²SCAN-D4": [-14.4, -9.8, -6.6], "ωB97M(2)": [-17.2, -12.1, -8.5], "CCSD(T)": [-16.5, -11.5, -8.0]}}}}, "simulated_growth": {"about": "Simulated every 25 °C. Growth is the metal's atoms a nm² in the last cycle, and counts from 0.15. It's unlimited, as in chemical vapour deposition, if it's over 30 or if a dose of the precursor by itself still deposits over a quarter as much after 200 to 1,900 s of it, on the shared steps, which lack any traps or routes that this cycle's add. That deposit may then still be changing, by tenfold or more. What one reactant deposits otherwise is named at about that share, and etching is a net loss of the metal. Such rates assume an endless supply of gas. Self-limited growth needn't be saturated, since the cycle may clear the residues that stop a reactant by itself. A window is where growth is self-limited, the metal's share of the deposit is within 9 at.% of the film's, the precursor doesn't go on depositing with its residues, and no foreign solid is named. One is named only if it's favoured at the end of every dose (in unlimited growth, of the precursor's), among the elements and the incomplete set of compounds, nearly all binary, that were calculated. The face also has to hold over one atom a nm² of each of its foreign elements, even if only in whole ligands, so a solid may be favoured within a window too. Of several, the one that gains most for each of its atoms is named, though another may be more stable. All four functionals put every checked deposition from a halide, a carbonyl or RuO4 too far uphill, by about half of its enthalpy's mean size, so a lack of growth, or etching, may be false even where they agree.", "doubt": "Any metal from the precursor by itself grows at this compound face's rates, though it would soon cover the face, so such growth may be false. MoI3 leaves as fast as its vapour pressure in the model allows at 425 °C in r²SCAN+rVV10. That rate is an upper bound, and the pressure can be several powers of ten off, so any etching, onset or end of growth there is unsure. In rev-vdW-DF2 MoI4's dose is over 10,000 times its vapour pressure at 50 to 75 °C, so it would probably just condense there. The model doesn't let it, so any growth there may be false. Near or below the simulated amounts of Cl* and I*, DFT's layers rebuild the face or react, so their saturation is unsure, and a real face may go on reacting.", "rev-vdW-DF2": {"outcomes": {"50 to 75 °C": "no growth of MoSi2", "100 °C": "no growth of MoSi2, with solid MoI2 favoured", "125 °C": "no growth of MoSi2, with solid MoCl2 favoured", "150 to 450 °C": "unlimited growth, off the film's composition, with solid MoI2 favoured", "475 to 650 °C": "unlimited growth, off the film's composition"}, "°C": [100, 150, 200, 250, 300, 350, 400], "Mo in a cycle": [0.5, 7.2, 77, 650, 3900, 17000], "Si in a cycle": [0.006, 0.13], "Mo from the precursor alone": [0.013, 0.35, 6.8, 76, 650, 3900, 17000], "still_changing_in_the_last_cycle": "100 °C", "earlier_cycles_that_did_grow_where_the_last_doesn't,_if_ten_or_more": {"125 °C": 29}, "at_125_°C_where_the_cycles_give_no_growth": {"left_on_each_nm2": {"Cl*": 7.6, "MoI4*": 1.1, "MoI3*": 0.76, "MoI2*": 0.57}, "most_limiting_step": "MoI* → Mo* + I*, in the dose and purge of MoI4. Its barrier on the bare face is 1.04 eV. Made ten times faster both ways, it raises the growth a few cycles later from 0.12 to 0.27, the most of 6 tried that pile up no residue. Over the last 20 of 200 more cycles the mean growth is 0.27 with that haste, and 0.12 without. It makes a bare adatom, which real growth may not need."}}, "r²SCAN+rVV10": {"outcomes": {"50 to 175 °C": "no growth of MoSi2", "200 °C": "self-limited growth, off the film's composition, with solid MoCl2 favoured", "225 to 500 °C": "unlimited growth, off the film's composition, with solid MoI2 favoured", "525 to 650 °C": "unlimited growth, off the film's composition"}, "°C": [100, 150, 200, 250, 300, 350, 400], "Mo in a cycle": [0, 0.036, 0.38, 20, 110, 480], "Si in a cycle": [0.0051, 0.13, 24], "Mo from the precursor alone": [0.0053, 0, 0.082, 2.0, 110, 480], "earlier_cycles_that_did_grow_where_the_last_doesn't,_if_ten_or_more": {"175 °C": 31}, "at_175_°C_where_the_cycles_give_no_growth": {"most_limiting_step": "None was confirmed. Making MoI* → Mo* + I* ten times faster both ways raises the growth a few cycles later from 0.1 to 0.35, the most of 13 tried that pile up no residue, but that gain fades. Over the last 20 of 200 more cycles the mean growth is 0.094 with that haste, and 0.085 without. No other step was followed so long."}}, "optB88-vdW": {"outcomes": {"50 to 100 °C": "no growth of MoSi2, with solid MoI2 favoured", "125 °C": "no growth of MoSi2, with solid MoCl2 favoured", "150 to 500 °C": "unlimited growth, off the film's composition, with solid MoI2 favoured", "525 to 650 °C": "unlimited growth, off the film's composition"}, "°C": [100, 150, 200, 250, 300, 350, 400], "Mo in a cycle": [0.021, 0.62, 6.8, 66, 550, 3200, 13000], "Si in a cycle": [0.009, 0.016, 0.23, 1.1], "Mo from the precursor alone": [0.028, 0.34, 6.4, 66, 550, 3200, 13000], "still_changing_in_the_last_cycle": "75 to 100 °C", "earlier_cycles_that_did_grow_where_the_last_doesn't,_if_ten_or_more": {"100 °C": 29, "125 °C": 16}, "at_125_°C_where_the_cycles_give_no_growth": {"left_on_each_nm2": {"MoI3*": 1.7, "I*": 0.69}, "most_limiting_step": "MoI* → Mo* + I*, in the dose and purge of SiH3Cl. Its barrier on the bare face is 1.06 eV. Made ten times faster both ways, it raises the growth a few cycles later from 0.08 to 0.23, the most of 9 tried that pile up no residue. Over the last 20 of 200 more cycles the mean growth is 0.23 with that haste, and 0.08 without. It makes a bare adatom, which real growth may not need."}}, "RPBE": {"outcomes": {"50 to 150 °C": "no growth of MoSi2", "175 to 650 °C": "unlimited growth, off the film's composition"}, "°C": [100, 150, 200, 250, 300, 350, 400], "Mo in a cycle": [0.026, 0.59, 4.3, 23, 96, 340], "Si in a cycle": [0.01, 0.0067, 0.015, 0.023], "Mo from the precursor alone": [0.012, 0.027, 0.59, 4.2, 22, 96, 340], "still_changing_in_the_last_cycle": "100 °C", "earlier_cycles_that_did_grow_where_the_last_doesn't,_if_ten_or_more": {"125 °C": 55, "150 °C": 20}, "at_150_°C_where_the_cycles_give_no_growth": {"left_on_each_nm2": {"MoI*": 4.3, "H*": 1.6, "MoCl*": 0.76, "MoI2*": 0.34}, "most_limiting_step": "None was confirmed. Making SiH3Cl* → SiH3* + Cl* ten times faster both ways raises the growth a few cycles later from 0.025 to 0.08, the most of 16 tried that pile up no residue, but that gain fades. Over the last 20 of 200 more cycles the mean growth is 0.024 with that haste, and 0.023 without. No other step was followed so long."}}, "rev-vdW-DF2, if every adsorbate crowds every other": {"50 to 100 °C": "no growth of MoSi2", "125 °C": "no growth of MoSi2, with solid MoI2 favoured", "150 to 275 °C": "unlimited growth, off the film's composition, with solid MoI2 favoured", "300 °C": "unlimited growth, off the film's composition, with solid MoCl2 favoured", "325 to 450 °C": "unlimited growth, off the film's composition, with solid MoI2 favoured", "475 to 650 °C": "unlimited growth, off the film's composition"}, "rev-vdW-DF2, if a metal atom can join or leave the film with one halogen, as at a kink": {"50 to 425 °C": "unlimited growth, off the film's composition, with solid MoI2 favoured", "450 to 650 °C": "unlimited growth, off the film's composition"}}, "one_simulated_cycle": {"about": "Cycle 100 of rev-vdW-DF2's simulation at 150 °C, on each nm². Only the largest amounts are given.", "doses": [{"dose": "MoI4", "gases_given_off_less_taken_up": {"I2(g)": 0.81, "MoI4(g)": -0.5, "HI(g)": 0.016}, "left_after_its_purge": {"Cl*": 7.6, "MoI3*": 0.85, "MoI4*": 0.79, "MoI2*": 0.66, "I*": 0.65}, "change_in_solids": {"Mo(s)": 0.27}}, {"dose": "SiH3Cl", "gases_given_off_less_taken_up": {"I2(g)": 0.18, "HI(g)": 0.015, "SiH3Cl(g)": -0.01}, "left_after_its_purge": {"Cl*": 7.6, "I*": 1.3, "MoI3*": 0.88, "MoI2*": 0.67, "MoI4*": 0.51, "H*": 0.051}, "change_in_solids": {"Mo(s)": 0.22}}]}, "simulated_window_up_to_400_°C": {"rev-vdW-DF2": "none", "r²SCAN+rVV10": "none", "optB88-vdW": "none", "RPBE": "none", "agreement": "No functional has one.", "rev-vdW-DF2, if every adsorbate crowds every other": "none", "rev-vdW-DF2, if a metal atom can join or leave the film with one halogen, as at a kink": "none", "self-limited growth, without the window's other conditions": {"rev-vdW-DF2": "none", "r²SCAN+rVV10": "200 °C", "optB88-vdW": "none", "RPBE": "none"}}}